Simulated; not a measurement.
{"formula": "LiBaScS3", "space_group": "Cmcm", "property": "Bader charges", "method": {"name": "r²SCAN, with Bader's analysis of the density", "program": "our DFT code", "known_error": "In our tests on over 100 crystals, our DFT code's and VASP's mean charges of an element differed by 0.01 e in the median, and by about 0.3 e at most, in perchlorates, where our DFT code's match a calculation with all the electrons."}, "notes": ["A Bader charge is not an oxidation state: in a salt it's usually smaller, and in an alloy it also counts how the atoms share the space.", "Our own script averages the atoms' charges, and gives any maximum of the density on a bond between two like atoms of a non-metal or metalloid to those atoms.", "The remaining notes are on the crystal's structure and ground state.", "The gap in r²SCAN is typically 20 to 30% too narrow, by our tests."], "values": {"mean_charges_e": {"Li": 0.86, "Ba": 1.5, "Sc": 1.89, "S": -1.42}, "mean_basin_volumes_Å3": {"Li": 3.1, "Ba": 25.8, "Sc": 10.4, "S": 30.4}}, "structure": {"cell": {"a": 3.965, "b": 13.385, "c": 9.836}, "sites": [["Li", "4c", 0, 0.4702, 0.25], ["Ba", "4c", 0, 0.7442, 0.25], ["Sc", "4a", 0, 0, 0], ["S", "4c", 0, 0.0616, 0.25], ["S", "8f", 0, 0.374, 0.0519]], "relaxed_in": "r²SCAN", "starting_structure": "a calculated one, made by putting other elements into a structure from the Materials Project or the Crystallography Open Database and relaxing it with the learned potential PET-OMat"}, "ground_state": {"method": "r²SCAN", "program": "our DFT code", "energy_above_hull_meV_per_atom": 3, "magnetic_order": "none"}, "run_times": {"this_property": ["Our DFT code, r²SCAN single point with Bader charges (12 atoms, 160 k-points): 21 s on 4 vCPUs (Intel Xeon)."]}}